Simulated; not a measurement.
{"formula": "MgSc2Se4", "space_group": "I-42d", "property": "relaxed structure and formation energy", "method": {"name": "r²SCAN", "program": "dft", "known_error": "On compounds other than oxides and halides in our tests, it missed measured formation enthalpies by 0.06 eV per atom and volumes by 1.6% on average. Its competing phases and elements may have used any of our builds. Put on one zero, their energies agreed within 0.13 meV per atom in nine of ten, but about one magnetic run in fifty ended in another state."}, "notes": ["A learned potential took the relaxation's first steps, and DFT finished it. No distortion of lower symmetry was looked for, except any that an order of spins or orbitals brings, so the crystal may be unstable against one.", "The hull is built from a list of measured and predicted phases of these elements, in the same method. Most of those were relaxed by a learned potential and then loosely by DFT, which in a few left the potential's cell as it was.", "In our tests the cohesive energies of 22 transition metals missed by 0.4 eV per atom on average, and a compound carries its elements' errors in proportion.", "The gap in r²SCAN is typically 20 to 30% too narrow, by our tests."], "structure": {"cell": {"a": 9.193, "c": 7.863}, "sites": [["Mg", "4a", 0, 0, 0], ["Sc", "8d", 0.2649, 0.25, 0.125], ["Se", "16e", 0.0491, 0.2388, 0.3632]], "relaxed_in": "r²SCAN", "before_relaxation": {"source": "a calculated one from the Alexandria database", "space_group": "I-42d", "cell": {"a": 9.231, "c": 7.874}, "sites": [["Mg", "4a", 0, 0, 0], ["Sc", "8d", 0.2639, 0.25, 0.125], ["Se", "16e", 0.0489, 0.2368, 0.3628]]}}, "values": {"formation_energy_eV_per_atom": -1.762, "energy_above_hull_meV_per_atom": 72, "cohesive_energy_eV_per_atom": 4.6, "band_gap_eV": 1.35, "gap_is_direct": true, "least_direct_gap_eV": 1.35, "density_g_per_cm3": 4.3, "volume_Å3_per_atom": 23.73, "magnetic_order": "none", "dimensions_of_bonding": 3, "is_polar": false, "nearest_neighbours_Å": {"Mg–Se": 2.6, "Sc–Se": 2.68}, "neighbours": {"Mg": "4 Se at 2.60 Å [MgSe₄, with angles of 97 and 140°]", "Sc": "6 Se (2 at 2.68, 2 at 2.73 and 2 at 2.75 Å) [ScSe₆ octahedron, angles 86 to 101°]", "Se": "1 Mg at 2.60 Å and 3 Sc (1 at 2.68, 1 at 2.73 and 1 at 2.75 Å)"}, "shortest_distances_of_other_pairs_Å": {"Mg–Sc": 3.49, "Sc–Sc": 3.94}, "lowest_mixture_of_other_formulas": [{"formula": "Sc2Se3", "space_group": "Fddd", "share_of_atoms": 0.714, "formation_energy_eV_per_atom": -1.97, "structure_is_from": "the Materials Project"}, {"formula": "MgSe", "space_group": "P6_3mc", "share_of_atoms": 0.286, "formation_energy_eV_per_atom": -1.473, "structure_is_from": "the Materials Project"}], "energy_above_that_mixture_meV_per_atom": 66}, "measured": ["Measured on Mg(ScSe2)2 (Fd-3m): band gap 2.3 eV (powder, optical absorption).", "Measured on Mg(ScSe2)2 (Fd-3m): optical gap 2.3 eV (a weak edge, below a stronger one near 2.8 eV, at 295 K, from a Tauc plot of absorption, on a powder)."], "notes_on_the_results": {"notes": ["Through its 4 Se, Mg shares edges with 4 Sc, and corners with 4 Sc. Through its 6 Se, Sc shares edges with 2 Mg and 2 Sc, and corners with 2 Mg and 8 Sc (Sc–Se–Sc 128 to 139°).", "The formation energy is relative to hcp Mg, hcp Sc (ferromagnetic in r²SCAN, unlike the real metal; the moments lower that metal by about 40 meV per Sc atom) and trigonal Se.", "The crystal lies 72 meV per atom above another structure of this formula, one from the Materials Project in space group Fd-3m. That structure has a formation energy of −1.834 eV per atom and 24.9 Å³ per atom, and is listed with 14 atoms in its primitive cell. On its own mesh of k-points, that structure's gap is 1.5 eV in r²SCAN. The Materials Project or the COD lists a sample in that space group.", "The MgSe in the mixture lies 11 meV per atom below a measured form, which is in space group Fm-3m (COD 9008673).", "No moments survive from a start with parallel spins.", "The band gap is direct, at Γ. The conduction bands are as low at a point near k = (0.33, 0, 0), to within 0.01 eV. Here k is in the reciprocal axes of the conventional cell."]}, "run_times": {"relaxation_and_ground_state": ["The learned potential PET-MAD, first guess at the structure, which DFT may not use (14 atoms): 15 s on 4 vCPUs (AMD EPYC).", "r²SCAN single point, 2 runs (14 atoms): 20 s (3×3×3 k-mesh, spin-polarised) and 34 s (5×5×5 k-mesh) on 4 vCPUs (Intel Xeon).", "r²SCAN relaxation (14 atoms, 3×3×3 k-mesh, 5 steps): 25 s on 4 vCPUs (Intel Xeon).", "r²SCAN single point with band energies, 3 runs (14 atoms, 3×3×3 k-mesh): from 19 s (bands at 11 k-points) to 44 s (bands at 37 k-points) on 4 vCPUs (Intel Xeon), summing to 94 s.", "Together these used 13 vCPU-minutes."]}}